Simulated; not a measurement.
{"formula": "NdOCl", "space_group": "P4/nmm", "property": "Seebeck coefficient against doping and temperature", "of": {"carriers": "holes"}, "method": {"name": "Boltzmann equation at a constant relaxation time, on r²SCAN's bands with spin–orbit coupling", "program": "VASP 6.6.1 and BoltzTraP2 26.3.1", "known_error": "In our only tests with gaps over 1 eV in r²SCAN, on three oxides and TiCoSb, whose gaps reach 2.2 eV, it fell short of all 14 measured coefficients, typically by a third."}, "notes": ["The bands are VASP's, with its own PAW files, since our DFT code can't give spin–orbit coupling with the PAW files that we made to hold 4f in the core. So their gap without the coupling can differ from the ground state's.", "BoltzTraP2 interpolated the bands from 207 k-points that symmetry leaves distinct, and misses further points near the edges by about 1 meV.", "Each mass is that of one parabolic band with as many holes and the same conductivity or Seebeck coefficient.", "The values without an axis are for grains of all orientations side by side.", "While one sign of carrier conducts, the coefficient depends on how the relaxation time changes with energy, and not on its length. The second set of values has scattering in proportion to the density of states, which in doped crystals missed measurements by more, nearly always falling short, and sometimes had the wrong sign.", "Doping only moves the Fermi level in the static crystal's bands, which is crude at 10²¹ per cm³. Phonon drag and polarons are left out, and whether the crystal can be so doped or so heated isn't calculated.", "The remaining notes are on the crystal's structure and ground state.", "Nd is calculated as trivalent, with its 4f electrons held in the core, so their moment and levels are left out. Its PAW file is pslibrary's, regenerated with an added f projector that was set by agreement with VASP.", "The gap in r²SCAN is usually too narrow, but the 4f levels that are left out, above all Pr's and Tb's, can really lie inside a wide gap, and make the real one narrower still."], "caution": "Some of these results are doubtful; see the notes after them.", "structure": {"origin_choice": 2, "cell": {"a": 4.051, "c": 6.805}, "sites": [["Nd", "2c", 0.25, 0.25, 0.1739], ["O", "2a", 0.75, 0.25, 0], ["Cl", "2c", 0.25, 0.25, 0.6284]], "relaxed_in": "r²SCAN", "starting_structure": "a measured one from the Crystallography Open Database"}, "values": {"net_doping_per_cm3": [1e+18, 1e+19, 1e+20, 1e+21], "seebeck_coefficient_microvolt_per_K": {"300 K": [756, 558, 365, 188], "600 K": [839, 641, 443, 247], "900 K": [873, 675, 476, 278]}, "seebeck_coefficient_with_scattering_by_density_of_states_microvolt_per_K": {"300 K": [584, 387, 204, 105], "600 K": [764, 566, 372, 202], "900 K": [832, 634, 436, 247]}, "seebeck_coefficient_by_axis_microvolt_per_K": {"a": {"300 K": [759, 562, 369, 192], "600 K": [842, 644, 446, 249], "900 K": [872, 674, 475, 276]}, "c": {"300 K": [733, 536, 342, 160], "600 K": [816, 618, 420, 226], "900 K": [884, 686, 488, 295]}}, "conductivity_over_relaxation_time_1e18_per_ohm_m_s": {"300 K": [0.011, 0.11, 1.1, 9.5], "600 K": [0.0085, 0.085, 0.85, 8.2], "900 K": [0.0076, 0.076, 0.76, 7.4]}, "conductivity_over_relaxation_time_by_axis_1e18_per_ohm_m_s": {"a": {"300 K": [0.014, 0.14, 1.4, 13], "600 K": [0.011, 0.11, 1.1, 11], "900 K": [0.01, 0.1, 1.0, 10]}, "c": {"300 K": [0.0042, 0.042, 0.41, 3.4], "600 K": [0.0027, 0.027, 0.26, 2.4], "900 K": [0.0023, 0.023, 0.23, 2.2]}}, "fermi_level_below_the_valence_band_top_eV": {"300 K": [-0.14, -0.08, -0.02, 0.05], "600 K": [-0.36, -0.24, -0.12, 0.0], "900 K": [-0.6, -0.42, -0.24, -0.06]}, "conductivity_mass_in_electron_masses": {"300 K": [2.6, 2.6, 2.7, 3.0], "600 K": [3.3, 3.3, 3.3, 3.4], "900 K": [3.7, 3.7, 3.7, 3.8]}, "seebeck_mass_in_electron_masses": {"300 K": [7.6, 7.7, 7.9, 8.7], "600 K": [7.3, 7.3, 7.3, 7.1], "900 K": [6.3, 6.3, 6.3, 6.1]}, "highest_power_factor_over_relaxation_time_1e10_W_per_m_K2_s": {"300 K": 34, "600 K": 50, "900 K": 57}, "doping_at_that_power_factor_per_cm3": {"300 K": 1e+21, "600 K": 1e+21, "900 K": 1e+21}, "seebeck_coefficient_at_that_power_factor_microvolt_per_K": {"300 K": 188, "600 K": 247, "900 K": 278}, "gap_of_these_bands_eV": 5.12}, "ground_state": {"method": "r²SCAN", "program": "our DFT code", "energy_above_hull_meV_per_atom": 0, "magnetic_order_without_4f_moments": "none"}, "notes_on_the_results": {"notes": ["The bands have a gap of 5.12 eV, against a gap of 5.18 eV without spin–orbit coupling. The 4f electrons of Nd are held in the core. That leaves out their moments, which would scatter the carriers, and their levels, which may lie in the gap and trap them.", "Within 0.3 eV of their top, the valence bands have maxima at Γ (one valley), at a point near k = (0.21, 0, 0.5) (4 valleys, 0.05 eV lower), at Γ (one valley, 0.10 eV lower) and at a point near k = (0.3, 0, 0.5) (4 valleys, 0.24 eV lower). Here k is in the reciprocal axes of the conventional cell. Valleys with a barrier of under 15 meV between them count as one.", "The highest power factor is sought among the dopings of 10¹⁷ to 10²¹ per cm³ that give the coefficient the carriers' own sign, and leave the Fermi level within 0.5 eV of the gap. At 300, 600 and 900 K it is still rising at one of those limits."]}, "run_times": {"this_property": ["VASP, r²SCAN single point, 2 runs (6 atoms): 26 s (75 k-points, light settings) and 40 s (192 k-points) on 4 vCPUs.", "VASP, r²SCAN single point with band energies (6 atoms, 96 k-points, bands at 117 k-points): 1.8 min on 4 vCPUs (Intel Xeon).", "VASP, r²SCAN+SOC single point with band energies, 3 runs (6 atoms, 96 k-points): from 4.8 min (bands at 30 k-points) to 15 min (bands at 159 k-points) on 4 vCPUs (AMD EPYC), summing to 27 min.", "BoltzTraP2, band interpolation and Boltzmann transport (6 atoms, 10 bands, 207 irreducible k-points): 6 s on 4 vCPUs (Intel Xeon).", "BoltzTraP2, band interpolation and search for valleys (6 atoms, 10 bands, 207 irreducible k-points): 3 s on 4 vCPUs (AMD EPYC).", "Together these used 2.0 vCPU-hours."]}}